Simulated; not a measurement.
{"formula": "Sc4O5", "space_group": "I4/m", "property": "relaxed structure and formation energy", "method": {"name": "r²SCAN", "program": "dft", "known_error": "On oxides and halides in our tests, it missed measured formation enthalpies by 0.07 eV per atom and volumes by 1% on average. Its competing phases and elements may have used one too. Put on one zero, their energies agreed within 0.13 meV per atom in nine of ten, but about one magnetic run in fifty ended in another state."}, "notes": ["A learned potential took the relaxation's first steps, and DFT finished it. No distortion of lower symmetry was looked for, except any that an order of spins or orbitals brings, so the crystal may be unstable against one.", "The hull is built from a list of measured and predicted phases of these elements, in the same method. Most of those were relaxed by a learned potential and then loosely by DFT, which in a few left the potential's cell as it was.", "In our tests the cohesive energies of 22 transition metals missed by 0.4 eV per atom on average, and a compound carries its elements' errors in proportion.", "The states at the Fermi level are averaged over about 0.1 eV.", "A label such as O1 counts that element's sites, in the structure's order.", "The formation energy is relative to hcp Sc (ferromagnetic in r²SCAN, unlike the real metal; the moments lower that metal by about 40 meV per Sc atom) and O₂ molecules.", "Our list of phases has no other structure of this formula, so none was compared."], "structure": {"cell": {"a": 6.948, "c": 4.333}, "sites": [["Sc", "8h", 0.1057, 0.2914, 0], ["O", "2a", 0, 0, 0], ["O", "8h", 0.1848, 0.6022, 0]], "relaxed_in": "r²SCAN", "before_relaxation": {"source": "a calculated one from the Alexandria database", "space_group": "I4/m", "cell": {"a": 6.998, "c": 4.367}, "sites": [["Sc", "8h", 0.106, 0.2919, 0], ["O", "2a", 0, 0, 0], ["O", "8h", 0.1856, 0.6022, 0]]}}, "values": {"formation_energy_eV_per_atom": -3.483, "energy_above_hull_meV_per_atom": 89, "cohesive_energy_eV_per_atom": 6.85, "band_gap_eV": 0.0, "states_at_fermi_level_per_eV_per_atom": 0.33, "unenhanced_sommerfeld_coefficient_mJ_per_K2_per_mol_of_atoms": 0.77, "density_g_per_cm3": 4.13, "volume_Å3_per_atom": 11.62, "magnetic_order": "none", "dimensions_of_bonding": 3, "is_polar": false, "nearest_neighbours_Å": {"Sc–O": 2.15}, "neighbours": {"Sc": "6 O at 2.15 to 2.23 Å [ScO₆ octahedron, angles 84 to 96°]", "O1": "4 Sc at 2.15 Å", "O2": "5 Sc at 2.15 to 2.23 Å"}, "shortest_distances_of_other_pairs_Å": {"Sc–Sc": 3.01}, "lowest_mixture_of_other_formulas": [{"formula": "Sc2O3", "space_group": "Ia-3", "share_of_atoms": 0.926, "formation_energy_eV_per_atom": -3.857, "structure_is_from": "the Materials Project"}, {"formula": "Sc", "share_of_atoms": 0.074}], "energy_above_that_mixture_meV_per_atom": 89}, "notes_on_the_results": {"notes": ["Through its 6 O, Sc shares edges with 9 Sc, and corners with 5 Sc (Sc–O–Sc 171 to 180°).", "No lower state came from starting with parallel spins."]}, "run_times": {"relaxation_and_ground_state": ["The learned potential PET-MAD, first guess at the structure, which DFT may not use (9 atoms): 10 s on 4 vCPUs (Intel Xeon).", "r²SCAN single point, 5 runs (9 atoms): from 4 s (180 k-points, spin-polarised, light settings) to 13 s (864 k-points) on 4 vCPUs, summing to 44 s.", "r²SCAN relaxation (9 atoms, 360 k-points, 5 steps): 9 s on 16 vCPUs (AMD EPYC).", "r²SCAN single point with band energies (9 atoms, 384 k-points, bands at 282 k-points): 21 s on 4 vCPUs (Intel Xeon 6975P-C).", "Together these used 7.4 vCPU-minutes."]}}